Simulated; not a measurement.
{"series": "H crossing amorphous alloys that are about half Co", "what_changes": "the other metal", "about": "These values are gathered from the members' own records, and the series may have further members that aren't given here. A pair of members is compared in the methods that have both. The methods disagree on it if two put it in opposite orders, each by more than any stated margin, and it's otherwise too close to tell if one is within that margin. Signs are counted likewise. A percentage is null where the mean size is within the margin. Agreement between methods doesn't show that they're right.", "quantities": [{"quantity": "the solution energy at a cell's lowest site, from the element's gas (or diamond, or α-boron), in eV", "methods_and_checks": ["Plane-wave PAW DFT in VASP 6.6.1, as means over periodic cells of 100 to 120 atoms that learned potentials quenched. The learned potential PET-OMat-S 1.0 mapped the guest's sites and hops. PBEsol chose among them, and relaxed the lowest site and the highest saddle. r²SCAN and RPBE are single points on those structures, scaled to their own volumes of the host, and may themselves prefer others. r²SCAN overstates this host's moments. No value includes vibrations, and the search can miss a lower site or chain. Between the cells of one glass, the activation energy of diffusion has a standard deviation of about 15%. The solution energy's is 0.06 eV for H in alloys and 0.2 eV in nitrides and carbides (of a typical 0.4 eV), 0.2 to 0.3 eV for N, O and F (about 10%), 0.3 to 0.4 eV for B, C and Cl (35 to 50%), and 0.2, 0.45 and 0.7 eV for He, S and Ar (about 20%). Br's is 0.7 eV, as large as its typical value. A smaller difference between two hosts may be chance. Its check against measurements missed. With zero-point terms, the main method's activation energies for H's hops in Pd–Si, Pd–Cu–Si and Fe–Ni–B were off by +32, +43 and −3%, or 26% on average, for a mark of 25% that was set beforehand. Four of those six measurements are of local hops, and against the two of long-range diffusion ours are about 50 and 80% too high. Near room temperature D was too low in all four glasses, by about 4 times (Fe–Ni–B), 30 (Pd–Si), several hundred or more (Ni–P) and 10⁵ (Ni–Zr, whose samples had less Zr and a few per cent of H). As effective barriers those are 34% too high on average, for the same mark, and their differences between the glasses were worse than a guess of none. In Pd–Si, r²SCAN's solution energy matched one that we derived from an isotherm, which is unsure by about 30%, while PBEsol's was 140% deeper and RPBE's about zero. The measured Fe–Ni glasses mostly had P or Mo too. A sample's H may fill its deepest sites, and against heavily loaded Ni–Zr and Ti–Ni our activation energies are about 70% higher."], "members": [{"member": "amorphous Co₅₀Ti₅₀"}, {"member": "amorphous Co₅₅W₄₅"}]}, {"quantity": "the activation energy of permeation: the highest saddle on the lowest endless chain, from the element's gas (or diamond, or α-boron), in eV", "methods_and_checks": ["Plane-wave PAW DFT in VASP 6.6.1, as means over periodic cells of 100 to 120 atoms that learned potentials quenched. The learned potential PET-OMat-S 1.0 mapped the guest's sites and hops. PBEsol chose among them, and relaxed the lowest site and the highest saddle. r²SCAN and RPBE are single points on those structures, scaled to their own volumes of the host, and may themselves prefer others. r²SCAN overstates this host's moments. No value includes vibrations, and the search can miss a lower site or chain. Between the cells of one glass, the activation energy of diffusion has a standard deviation of about 15%. The solution energy's is 0.06 eV for H in alloys and 0.2 eV in nitrides and carbides (of a typical 0.4 eV), 0.2 to 0.3 eV for N, O and F (about 10%), 0.3 to 0.4 eV for B, C and Cl (35 to 50%), and 0.2, 0.45 and 0.7 eV for He, S and Ar (about 20%). Br's is 0.7 eV, as large as its typical value. A smaller difference between two hosts may be chance. Its check against measurements missed. With zero-point terms, the main method's activation energies for H's hops in Pd–Si, Pd–Cu–Si and Fe–Ni–B were off by +32, +43 and −3%, or 26% on average, for a mark of 25% that was set beforehand. Four of those six measurements are of local hops, and against the two of long-range diffusion ours are about 50 and 80% too high. Near room temperature D was too low in all four glasses, by about 4 times (Fe–Ni–B), 30 (Pd–Si), several hundred or more (Ni–P) and 10⁵ (Ni–Zr, whose samples had less Zr and a few per cent of H). As effective barriers those are 34% too high on average, for the same mark, and their differences between the glasses were worse than a guess of none. In Pd–Si, r²SCAN's solution energy matched one that we derived from an isotherm, which is unsure by about 30%, while PBEsol's was 140% deeper and RPBE's about zero. The measured Fe–Ni glasses mostly had P or Mo too. A sample's H may fill its deepest sites, and against heavily loaded Ni–Zr and Ti–Ni our activation energies are about 70% higher."], "members": [{"member": "amorphous Co₅₀Ti₅₀"}, {"member": "amorphous Co₅₅W₄₅"}]}, {"quantity": "the activation energy of diffusion: the highest saddle on the lowest endless chain, over the lowest site, in eV", "methods_and_checks": ["Plane-wave PAW DFT in VASP 6.6.1, as means over periodic cells of 100 to 120 atoms that learned potentials quenched. The learned potential PET-OMat-S 1.0 mapped the guest's sites and hops. PBEsol chose among them, and relaxed the lowest site and the highest saddle. r²SCAN and RPBE are single points on those structures, scaled to their own volumes of the host, and may themselves prefer others. r²SCAN overstates this host's moments. No value includes vibrations, and the search can miss a lower site or chain. Between the cells of one glass, the activation energy of diffusion has a standard deviation of about 15%. The solution energy's is 0.06 eV for H in alloys and 0.2 eV in nitrides and carbides (of a typical 0.4 eV), 0.2 to 0.3 eV for N, O and F (about 10%), 0.3 to 0.4 eV for B, C and Cl (35 to 50%), and 0.2, 0.45 and 0.7 eV for He, S and Ar (about 20%). Br's is 0.7 eV, as large as its typical value. A smaller difference between two hosts may be chance. Its check against measurements missed. With zero-point terms, the main method's activation energies for H's hops in Pd–Si, Pd–Cu–Si and Fe–Ni–B were off by +32, +43 and −3%, or 26% on average, for a mark of 25% that was set beforehand. Four of those six measurements are of local hops, and against the two of long-range diffusion ours are about 50 and 80% too high. Near room temperature D was too low in all four glasses, by about 4 times (Fe–Ni–B), 30 (Pd–Si), several hundred or more (Ni–P) and 10⁵ (Ni–Zr, whose samples had less Zr and a few per cent of H). As effective barriers those are 34% too high on average, for the same mark, and their differences between the glasses were worse than a guess of none. In Pd–Si, r²SCAN's solution energy matched one that we derived from an isotherm, which is unsure by about 30%, while PBEsol's was 140% deeper and RPBE's about zero. The measured Fe–Ni glasses mostly had P or Mo too. A sample's H may fill its deepest sites, and against heavily loaded Ni–Zr and Ti–Ni our activation energies are about 70% higher."], "members": [{"member": "amorphous Co₅₀Ti₅₀"}, {"member": "amorphous Co₅₅W₄₅"}]}]}